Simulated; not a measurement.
{"formula": "C16H13BrOS", "space_group": "Cc", "property": "orbital make-up of the electronic states", "method": {"name": "r²SCAN+rVV10, with Löwdin's projections of the states", "program": "our DFT code", "known_error": "In our tests on 61 crystals, our DFT code and VASP agreed within 0.05 eV on a centre and 1 point on a share nine times in ten, but another choice of orbitals often changes a share by 10 to 60% of itself, and typically moves a centre by 0.1 eV, or by 0.3 for an early metal's d and 0.7 for a metal's p."}, "notes": ["Our DFT code projects the states on free atoms' orbitals, made orthogonal by Löwdin's method, and our own script averages over energy, so counts and shares are approximate.", "A shell's centre is the mean energy of the middle 80% of its filled states, over all its element's atoms, and its marks are the means around their 10% and 90% points. Its count includes its share of the bonds, so a formally empty shell has one too.", "Energies are from the valence-band top, and states are counted down to −12 eV. A shell may have gaps between its marks, so its centre is a mean and needn't be a level. Weight in a distant band can pull a mark far out, and the centre too.", "The shares of the highest filled and the lowest empty state are means over any states that are degenerate with them. Those within 0.3 eV can differ, since a flatter band nearby can outweigh that state.", "The rest of the states lies in shells that aren't named, such as most elements' outer s, or in no orbital, as between the atoms.", "These states are calculated without spin–orbit coupling, which would split Br 4p."], "caution": "Some of these results are doubtful; see the notes after them.", "structure": {"cell": {"a": 33.617, "b": 6.817, "c": 5.784, "beta": 90.05}, "sites": [["C", "4a", 0, 0.17, 0], ["C", "4a", 0.006, 0.3305, 0.4377], ["C", "4a", 0.0369, 0.1906, 0.1013], ["C", "4a", 0.0407, 0.2695, 0.325], ["C", "4a", 0.0779, 0.2782, 0.45], ["C", "4a", 0.1145, 0.2325, 0.3707], ["C", "4a", 0.1484, 0.2314, 0.5297], ["C", "4a", 0.1891, 0.2364, 0.4283], ["C", "4a", 0.1962, 0.311, 0.2074], ["C", "4a", 0.2213, 0.1753, 0.5635], ["C", "4a", 0.2348, 0.328, 0.1243], ["C", "4a", 0.26, 0.1876, 0.4814], ["C", "4a", 0.266, 0.2653, 0.2621], ["C", "4a", 0.3846, 0.221, 0.6835], ["C", "4a", 0.4654, 0.2704, 0.6166], ["C", "4a", 0.4688, 0.1885, 0.8372], ["H", "4a", 0.0083, 0.3932, 0.6093], ["H", "4a", 0.0631, 0.1406, 0.0084], ["H", "4a", 0.0758, 0.3228, 0.6304], ["H", "4a", 0.1196, 0.1942, 0.1911], ["H", "4a", 0.1718, 0.3574, 0.0975], ["H", "4a", 0.2154, 0.117, 0.7343], ["H", "4a", 0.2403, 0.3888, 0.9546], ["H", "4a", 0.2848, 0.1383, 0.5859], ["H", "4a", 0.3554, 0.2477, 0.6078], ["H", "4a", 0.3881, 0.0648, 0.7197], ["H", "4a", 0.3877, 0.3072, 0.8415], ["H", "4a", 0.4429, 0.14, 0.9324], ["H", "4a", 0.4975, 0.3953, 0.3298], ["O", "4a", 0.1443, 0.2276, 0.7414], ["S", "4a", 0.4201, 0.3046, 0.473], ["Br", "4a", 0.3185, 0.2847, 0.1416]], "relaxed_in": "r²SCAN+rVV10", "starting_structure": "a measured one from the Crystallography Open Database"}, "values": {"filled_shells": {"C 2p": {"electrons_per_atom": 2.8, "centre_eV": -5.23, "lower_mark_eV": -9.7, "upper_mark_eV": -1.6}, "H 1s": {"electrons_per_atom": 0.7, "centre_eV": -6.13, "lower_mark_eV": -10.1, "upper_mark_eV": -3.5}, "O 2p": {"electrons_per_atom": 4.6, "centre_eV": -3.38, "lower_mark_eV": -6.7, "upper_mark_eV": -0.8}, "S 3p": {"electrons_per_atom": 3.8, "centre_eV": -3.07, "lower_mark_eV": -6.7, "upper_mark_eV": -0.2}, "Br 4p": {"electrons_per_atom": 5.0, "centre_eV": -3.18, "lower_mark_eV": -6.3, "upper_mark_eV": -1.7}}, "shares_within_0.3_eV_of_the_valence_band_top_percent": {"C 2p": 51, "S 3p": 39, "O 2p": 6, "H 1s": 2, "the rest": 1}, "shares_within_0.3_eV_of_the_conduction_band_bottom_percent": {"C 2p": 78, "O 2p": 14, "S 3p": 3, "Br 4p": 1, "H 1s": 1, "the rest": 4}, "shares_of_the_highest_filled_state_percent": {"C 2p": 49, "S 3p": 42, "O 2p": 6, "H 1s": 2, "the rest": 1}, "shares_of_the_lowest_empty_state_percent": {"C 2p": 79, "O 2p": 13, "S 3p": 3, "Br 4p": 1, "H 1s": 1, "the rest": 4}}, "ground_state": {"method": "r²SCAN+rVV10", "program": "our DFT code", "energy_above_hull_meV_per_atom": 190, "magnetic_order": "none"}, "notes_on_the_results": {"notes": ["What a shell has below the lowest energy that is counted, as in the 2s bands of N, O and F, is left out, so its count can be short. That limit may run through a band here, so the marks and centres of H 1s may depend on it.", "The remaining notes are on the crystal's structure and ground state.", "In our tests on crystals of molecules, so narrow a gap in r²SCAN+rVV10 was typically 25 to 40% narrower than HSE06's, which may itself be too narrow."]}, "run_times": {"this_property": ["Our DFT code, r²SCAN+rVV10 single point with density of states (64 atoms, 80 k-points, 810-point k-mesh for the density of states): 7.8 min on 16 vCPUs (AMD EPYC)."]}}